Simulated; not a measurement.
{"material": "amorphous Ge₃₉Se₄₀Te₂₁", "family": "infrared chalcogenide glasses", "design": {"base": "Te", "second": "Ge", "second_percent": 39, "third": "Se", "third_percent": 40, "fourth": null, "fourth_percent": 0}, "nominal_atomic_percent": {"Ge": 39.0, "Se": 40.0, "Te": 21.0}, "method": "One cell of this glass, which learned potentials quenched from the melt and DFT then relaxed. One cell's values scatter about the glass's. The melts were cooled under a load, which was chosen to bring six trial glasses near their measured densities. So fast a quench leaves more disorder than a real glass has, and the composition may really crystallise or unmix. VASP then calculated the cells in r²SCAN+rVV10 at one k-point, without spin. A cell counts as relaxed if no force is over 0.15 eV/Å. A learned potential proposes how the ions follow a strain or a field, and directions in which it slides are pinned. That can leave one cell's modulus a fifth too high. The moduli are Voigt's averages, an upper bound. Neighbours are counted within 0.4 Å of the sum of their covalent radii but not across four-membered rings, and their means are over the atoms. The mean bond length averages each kind of bond's median. The formation energy is from the elements' crystals and molecules, whose runs had their own cutoff and k-meshes, with no correction. The electrons' responses are plain r²SCAN's. The spectrum is of independent electrons on a finer mesh, with the empty bands raised by HSE06's shift. Tauc's line is fitted where α is 100,000 to 400,000 per cm. The index is at 1550 nm, from that spectrum alone. The index leaves out the defects' absorption, below the Tauc gap or under 0.25 eV in r²SCAN. A nearly gapless cell's index can be a fifth from the others'.", "check_against_measurements": {"summary": "Against measurements on chalcogenide films and glasses, this method's mean error, and its root-mean-square error in a change, were: density 3% low and 4% (32 cases, and 1 with no value); Young's modulus 14% low and 20% (32 cases); index 7% high and 11% (18 cases); dielectric constant κ 4% high and 24% (8 cases, and 2 with no value); Tauc gap 22% low and 29% (27 cases). Over amorphous materials of all sorts, they were 1% high and 2% for 50 bond lengths, and 1% high and 13% for 53 coordination numbers. Between like materials the Tauc gap did no better than predicting no change. There were too few cases to judge dielectric constant κ. No formation energy or thermal conductivity was compared.", "properties": {"density": {"bar": "met", "least_change_taken_as_resolved": "10%"}, "Young's modulus": {"bar": "missed, with an error in a change of 20%, against a bar of 13% and 44% for predicting no change", "least_change_taken_as_resolved": "22%"}, "refractive index": {"bar": "missed, with an error in a change of 11%, against a bar of 3.5% and 22% for predicting no change", "least_change_taken_as_resolved": "13%"}, "mean bond length": {"bar": "missed, with an error in a change of 2.7% among films, against a bar of 2% and 22% for predicting no change", "least_change_taken_as_resolved": "4%"}, "mean coordination number": {"bar": "missed, with an error in a change of 13% (15% among films), against a bar of 10% and 69% for predicting no change", "least_change_taken_as_resolved": "17%"}}, "failed": {"Tauc gap, between like materials": "an error in a change of 29%, against a bar of 9% and 24% for predicting no change"}}, "atoms_in_the_cell": {"Ge": 39, "Se": 40, "Te": 21}, "density_g_per_cm3": 4.672, "youngs_modulus_gpa": 22.169, "mean_coordination": 2.78, "mean_bond_length_angstrom": 2.47, "formation_energy_ev_per_atom": -0.106, "static_dielectric_constant": 14.056, "refractive_index": 3.074, "tauc_gap_ev": 0.885, "bulk_modulus_gpa": 17.036, "shear_modulus_gpa": 8.639, "electronic_dielectric_constant": 8.615, "hse06_gap_between_levels_at_gamma_ev": 1.064, "failures": [], "structure_from_the_learned_potential": {"cubic_cell_side_angstrom": 14.507, "positions_angstrom": {"Ge": [[9.486, 13.259, 3.793], [11.282, 0.788, 8.588], [4.128, 6.054, 10.41], [6.375, 5.514, 4.556], [14.393, 0.116, 8.013], [0.526, 6.773, 9.798], [4.32, 0.142, 3.503], [10.187, 5.218, 12.806], [12.964, 12.069, 3.008], [10.674, 3.684, 1.577], [6.056, 11.661, 4.829], [13.439, 12.685, 5.37], [3.414, 3.609, 3.174], [12.191, 13.996, 11.899], [10.29, 4.294, 5.185], [0.479, 6.096, 2.607], [9.749, 8.621, 6.82], [12.719, 8.231, 7.665], [11.65, 12.901, 14.061], [0.146, 9.822, 7.971], [7.893, 7.939, 12.654], [2.676, 1.312, 0.451], [9.549, 12.937, 6.249], [5.299, 9.409, 4.219], [3.028, 9.331, 10.706], [9.216, 13.691, 11.445], [5.711, 9.851, 0.566], [9.934, 1.202, 3.271], [9.699, 4.42, 8.865], [1.746, 2.813, 10.051], [13.624, 7.053, 14.426], [7.43, 3.811, 2.865], [2.918, 6.809, 5.275], [13.794, 9.669, 0.199], [7.063, 4.572, 11.342], [0.802, 10.08, 11.428], [7.255, 12.617, 2.939], [6.129, 11.206, 11.52], [1.283, 1.371, 12.043]], "Se": [[1.502, 6.641, 0.58], [4.383, 2.163, 4.789], [14.453, 11.443, 9.678], [2.252, 14.427, 2.35], [13.919, 8.106, 11.407], [10.114, 7.498, 13.431], [11.872, 4.09, 14.058], [8.206, 10.083, 11.725], [0.949, 7.664, 4.37], [11.18, 3.179, 7.508], [6.4, 7.637, 14.472], [9.244, 1.832, 1.084], [11.945, 2.61, 3.333], [4.844, 4.144, 11.832], [4.286, 13.151, 5.357], [8.153, 4.16, 13.383], [14.426, 14.104, 11.181], [7.706, 10.701, 1.55], [8.46, 2.484, 4.768], [7.351, 6.807, 10.608], [6.11, 14.415, 1.931], [2.08, 8.258, 8.623], [1.717, 5.077, 11.036], [9.359, 5.42, 2.504], [4.225, 5.926, 3.356], [11.014, 12.473, 10.449], [4.743, 11.292, 13.444], [10.937, 8.817, 9.023], [14.042, 0.423, 5.514], [0.977, 10.99, 13.56], [4.045, 8.742, 6.117], [11.726, 10.55, 13.86], [11.675, 11.955, 6.855], [13.633, 6.04, 8.089], [7.866, 3.091, 9.654], [12.734, 6.528, 2.254], [11.165, 5.122, 10.63], [14.464, 10.375, 2.414], [3.739, 7.72, 12.204], [4.737, 10.577, 9.643]], "Te": [[3.714, 9.602, 2.171], [10.547, 1.495, 11.266], [6.854, 13.454, 10.417], [8.744, 6.012, 7.032], [5.649, 5.214, 7.107], [14.351, 2.751, 8.401], [11.933, 8.019, 5.271], [1.036, 11.187, 5.973], [3.419, 0.127, 12.785], [7.659, 11.173, 6.807], [10.601, 11.086, 2.993], [2.895, 4.776, 6.857], [0.836, 3.6, 3.36], [3.934, 1.977, 8.919], [8.776, 0.341, 7.77], [7.392, 7.886, 4.006], [0.489, 2.512, 14.221], [2.572, 14.151, 8.552], [4.481, 3.118, 0.883], [9.06, 13.179, 13.968], [12.988, 14.105, 1.399]]}}, "structure_relaxed_by_dft": {"cubic_cell_side_angstrom": 14.553, "positions_angstrom": {"Ge": [[9.396, 13.377, 3.792], [11.586, 14.303, 8.632], [4.19, 5.946, 10.398], [6.397, 5.551, 4.579], [14.422, 14.548, 8.086], [0.66, 6.734, 9.922], [4.264, 0.215, 3.479], [10.293, 5.237, 12.774], [12.909, 12.055, 3.105], [10.6, 3.765, 1.533], [5.961, 11.751, 4.744], [13.47, 12.644, 5.444], [3.386, 3.671, 3.151], [12.269, 14.155, 12.1], [10.266, 4.56, 5.275], [0.386, 6.132, 2.605], [9.89, 8.869, 7.087], [12.885, 8.223, 7.861], [11.553, 12.985, 14.18], [0.272, 9.772, 8.124], [8.004, 7.985, 12.653], [2.667, 1.317, 0.423], [9.319, 13.019, 6.231], [5.257, 9.463, 4.16], [3.195, 9.296, 10.82], [9.27, 13.899, 11.403], [5.738, 9.889, 0.506], [9.851, 1.311, 3.32], [9.858, 4.5, 8.804], [1.741, 2.732, 10.016], [13.432, 7.06, 14.502], [7.399, 3.862, 2.809], [2.913, 6.828, 5.274], [13.741, 9.694, 0.214], [7.184, 4.591, 11.273], [0.984, 10.048, 11.602], [7.187, 12.712, 2.88], [6.235, 11.328, 11.49], [1.345, 1.32, 12.021]], "Se": [[1.289, 6.649, 0.508], [4.316, 2.221, 4.778], [0.156, 11.412, 9.827], [2.174, 0.006, 2.359], [14.169, 8.043, 11.608], [10.262, 7.541, 13.339], [11.908, 4.083, 14.111], [8.301, 10.131, 11.731], [0.959, 7.701, 4.336], [11.208, 3.346, 7.279], [6.579, 7.708, 14.537], [9.183, 1.87, 1.102], [11.834, 2.727, 3.355], [4.985, 4.05, 11.788], [4.234, 13.276, 5.327], [8.215, 4.267, 13.356], [14.467, 14.112, 11.248], [7.711, 10.789, 1.512], [8.418, 2.636, 4.798], [7.451, 6.852, 10.596], [6.044, 14.524, 1.883], [2.216, 8.214, 8.742], [1.811, 4.981, 11.097], [9.221, 5.524, 2.223], [4.239, 5.961, 3.34], [11.162, 12.543, 10.551], [4.752, 11.247, 13.387], [11.141, 8.81, 9.268], [14.087, 0.336, 5.592], [0.989, 10.997, 13.719], [4.015, 8.809, 6.075], [11.665, 10.645, 13.962], [11.556, 12.105, 6.95], [13.794, 6.016, 8.218], [8.049, 3.125, 9.603], [12.656, 6.509, 2.326], [11.327, 5.102, 10.621], [14.368, 10.348, 2.473], [3.874, 7.597, 12.234], [4.836, 10.546, 9.659]], "Te": [[3.711, 9.546, 2.069], [10.698, 1.55, 11.243], [7.123, 13.419, 10.036], [8.746, 6.239, 7.207], [5.636, 5.347, 7.146], [14.246, 2.627, 8.526], [12.017, 8.202, 5.486], [1.014, 11.126, 6.037], [3.491, 0.124, 12.828], [7.482, 11.224, 6.768], [10.524, 11.127, 3.161], [2.893, 4.766, 6.834], [0.809, 3.64, 3.313], [3.897, 1.944, 8.807], [8.983, 0.426, 7.824], [7.382, 7.963, 4.058], [0.474, 2.453, 14.193], [2.552, 14.105, 8.8], [4.434, 3.157, 0.86], [8.939, 13.237, 13.868], [12.89, 14.126, 1.536]]}}, "run_times": ["melt and quench on a learned NEP in LAMMPS, and an anneal on PET-MAD-S 1.6, 6 runs (100 atoms): 1,011 to 1,357 s each on 4 vCPUs (AMD EPYC, Intel Xeon).", "r²SCAN+rVV10 relaxation in VASP, 6 runs (100 atoms): 500 to 824 s each on 16 vCPUs (AMD EPYC, Intel Xeon).", "r²SCAN response to a field in VASP, 4 runs (100 atoms): 1,568 to 3,337 s each on 16 vCPUs (AMD EPYC, Intel Xeon).", "r²SCAN+rVV10 force constants in VASP, 4 runs (100 atoms): 409 to 766 s each on 16 vCPUs (AMD EPYC, Intel Xeon).", "r²SCAN+rVV10 elastic constants in VASP, 6 runs (100 atoms): 538 to 846 s each on 16 vCPUs (AMD EPYC, Intel Xeon).", "HSE06 levels in VASP, 4 runs (100 atoms): 243 to 286 s each on 16 vCPUs (AMD EPYC).", "r²SCAN optical spectrum in VASP, 4 runs (100 atoms): 351 to 716 s each on 16 vCPUs (AMD EPYC, Intel Xeon)."]}